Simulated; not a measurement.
{"property": "capture of carriers at a defect's level", "host": "zinc-blende GaP", "formula": "GaP", "space_group": "F-43m", "defect": "Pd on a site of Ga", "symbol": "Pd_Ga", "level": "(-2/-3)", "series": ["Capture at the levels of Pd_Ga in zinc-blende GaP", "Capture at the (-2/-3) level of Pd_Ga in zinc-blende GaP, alone and with a neighbouring defect", "Capture at the (-2/-3) level of defects on a site of Ga in zinc-blende GaP", "Capture at the (-2/-3) level of Pd on a cation's site, in several hosts"], "method": "Every value is calculated by DFT, and not measured, in our plane-wave PAW DFT code. Each is under its method's name: the screened hybrid HSE06; DD-r²SCAN, which is r²SCAN with a share of 1/ε∞ = 0.107 of unscreened exact exchange; the middle-range hybrid HISS; or plain r²SCAN, whose gap is too narrow. The cell has 216 sites, on r²SCAN's lattice, with one mean-value k-point and smooth cutoffs centred on 360 eV (HSE06 and HISS) and 390 eV (DD-r²SCAN and r²SCAN). Each charge's start came from a search of many sites, shapes and spins in r²SCAN and HSE06. HSE06 relaxed those starts. To find two states that a downhill path joins, one charge's structure is then given the other charge and relaxed. Each method relaxed both states at those spins, and followed each along the line through the minima, with closed shells kept unpolarised. Lower electronic states were searched for at both minima's structures, and not at the other points. The points take a looser SCF tolerance than the default, which moved a test's energy by under 0.2 meV. Where the carrier leaves its orbital on the defect, the difference of the two curves is extended as a straight line. Levels have Kumagai and Oba's correction (Phys. Rev. B 89, 195205), and count from that method's own band edges. The ions beyond the cell are added, as a second vibration that a point charge displaces, to the relaxation energies, Huang–Rhys factors, light, barriers and cross-sections. Cross-sections follow Alkauskas, Yan and Van de Walle (Phys. Rev. B 90, 075202), on each method's anharmonic curves. All take HSE06's electron–phonon coupling with the bands within 26 meV of the edge, uncorrected for the cell's charge, and a point charge's Sommerfeld factor at HSE06's harmonic mean mass. That analysis is by our own code. There is no spin–orbit coupling, dispersion term, vibrational entropy or narrowing of the gap by vibrations.", "lab_check": {"result": "This kind missed most of the marks that were set before it was compared with measurements. Only its levels passed. The figures are HSE06's, mostly for Si, Ge and GaN, and no gate oxide or silicon nitride was checked.", "levels": "Passed in HSE06 and DD-r²SCAN, and missed in the other two. 55 of 57 were found, and missed by 0.13 eV on average (10% of the gap), and by up to 0.67. DD-r²SCAN's missed by 0.13, HISS's by 0.18 and r²SCAN's by 0.28. Differences within a host missed by 0.14 eV, which is 90% of their mean size, though those over 0.2 eV had the right sign in 93% of pairs. The only three in oxides (Ga₂O₃ and ZnO) were all about 0.4 eV too shallow (34 to 71% of their depth). HSE06's gaps of GaN and AlN are 8% too narrow, and the other hybrids' 5 to 16% too wide. Oxides' gaps may be further off.", "relaxation_energies": "Missed. 20 were too large by 0.17 eV on average (53% of the measured mean), as an offset and not a factor, and the other hybrids' were larger still. In GaN about 0.07 eV of that comes from how the measured ones are defined. Changes within a host were good to 28%, and those over 0.1 eV had the right sign in 96% of pairs. Ten phonon energies were 37% too low, largely as they leave out the ions beyond the cell.", "light": "Missed. All 16 energies were too low, by 0.45 eV on average (17%; DD-r²SCAN's missed by 12% and HISS's by 11%) and by up to 1.3 in ZnO, though changes over 0.2 eV within a host all had the right sign. Ten widths in GaN were within 11% on average, but their order was unreliable.", "cross_sections": "Missed badly. 30 of 44 got a value. The 16 that release under three times their relaxation energy were off by a median factor of 10, and by up to 10⁵. The other 14 were off by a median factor of about 6,000, and by up to 10¹⁰ or more, nearly all too low, as were all 7 at attractive centres.", "barriers": "Missed. The cross-sections' own had a value for only 11, which missed by 0.02 eV on average, or as much as their size. Of the 16 classical barriers on the curves, 8 were under 0.1 eV, and the rest were 0.12 to 2.3 eV. So a high barrier or a small cross-section here doesn't show that the real capture is slow."}, "known_error": "A random sample, of 69 levels of 25 defects, was repeated in HSE06 in a cell about twice as large, at one k-point. In gaps over 2 eV the levels moved by 0.3% of the gap on average, the relaxation energies by 1.5% of their mean and the barriers by 5% of theirs. In narrower gaps those were 1.3%, 7% and 27%, the last mostly in a few cases. Cross-sections typically moved under twofold, but at worst by over 10⁵ (in Ge). By the later, fuller set of those repeats, about one in nine distances between the minima, and one in seven Huang–Rhys factors, moved by 10% or more. Searching 26 crossings in all coordinates changed their barriers by about 20% of their mean, and lowered 5 by over 0.1 eV. In a small cell, VASP's HSE06 repeated 172 sums of the two relaxation energies to 0.3% of their mean in the wider gaps, and to 0.5% in the narrower. In one more it ended in another electronic state, and was 55% higher. A barrier that rests on an extended curve is rough. Searching 47 defects again, with three times the random moves, found a state that was over 0.1 eV lower at 5 of their 154 stable charges (3%), all in oxides.", "definitions": "Q is the mass-weighted distance along the straight line from the higher charge's minimum (x = 0) to the lower's (x = 1). A charge's relaxation energy is its energy at the other's structure above its own minimum. Its phonon energy is from the cell's curvature along Q about that minimum, and its Huang–Rhys factor counts the phonons in its relaxation. A barrier on the curves is the least classical energy at which the two states meet, with the carrier at its band's edge. Tunnelling or a crossing off the line can make a real activation energy far lower, and a repulsive centre's field adds to it. Marcus's is (released − λ)²/4λ, for the mean relaxation energy λ, where the two are within twofold. A capture is inverted if it releases more than the final charge's relaxation energy. Light's energies are vertical ones, between the level and that band's edge. They're given where they lie in the gap and both charges keep the carrier on the defect, and don't show that it glows. A width is at half height, for a Gaussian. It takes one vibration along the line for all those in the cell, and so is narrower than they would give wherever soft and stiff ones both take part. A cross-section is for direct capture by many phonons alone, into one final structure, and is the coefficient over √(3kT/m), with the density-of-states mass. It leaves out capture through excited or hydrogen-like states, other vibrations, Auger capture and light, so a real one can be far larger. The carrier is taken to be in its band, though many oxides trap holes by themselves. A host's atom between the sites, with an empty site beside it, has sometimes just swung aside by about 1 Å, with its bonds whole. A small v is a vacancy.", "notes_with_values_in_HSE06_unless_they_name_another_method": ["Some of these results are doubtful; see the notes after them."], "band_gap_eV": {"HSE06": 2.26, "DD-r²SCAN": 2.35, "HISS": 2.54, "r²SCAN": 1.85}, "level_above_valence_band_eV": {"HSE06": 2.01, "DD-r²SCAN": 2.03, "HISS": 2.35, "r²SCAN": 1.69}, "distance_between_the_minima_u½Å": {"HSE06": 2.19, "DD-r²SCAN": 2.08, "HISS": 2.05, "r²SCAN": 2.03}, "longest_move_of_an_atom_Å": {"HSE06": 0.09, "DD-r²SCAN": 0.09, "HISS": 0.09, "r²SCAN": 0.08}, "part_of_each_relaxation_energy_from_ions_beyond_the_cell_eV": 0.02, "states": [{"charge": -2, "net_spin_μB": 1, "structure_in_HSE06": "One Pd lies on a 4-fold site of Ga, with 4 P at 2.32 to 2.36 Å.", "relaxation_energy_eV": {"HSE06": 0.18, "DD-r²SCAN": 0.17, "HISS": 0.19, "r²SCAN": 0.16}, "phonon_energy_meV": {"HSE06": 17, "DD-r²SCAN": 17, "HISS": 18, "r²SCAN": 17}, "Huang_Rhys_factor": {"HSE06": 9.9, "DD-r²SCAN": 9.3, "HISS": 9.7, "r²SCAN": 8.6}}, {"charge": -3, "net_spin_μB": 0, "structure_in_HSE06": "One Pd lies on a 4-fold site of Ga, with 4 P at 2.31 to 2.32 Å.", "relaxation_energy_eV": {"HSE06": 0.17, "DD-r²SCAN": 0.16, "HISS": 0.18, "r²SCAN": 0.15}, "phonon_energy_meV": {"HSE06": 16, "DD-r²SCAN": 17, "HISS": 18, "r²SCAN": 16}, "Huang_Rhys_factor": {"HSE06": 9.4, "DD-r²SCAN": 8.8, "HISS": 9.2, "r²SCAN": 8.2}}], "electron_capture": {"reaction": "Pd_Ga(-2) + e⁻ → Pd_Ga(-3)", "centre": "repulsive", "energy_released_eV": {"HSE06": 0.25, "DD-r²SCAN": 0.33, "HISS": 0.19, "r²SCAN": 0.16}, "barrier_on_the_curves_eV": {"HSE06": 0.01, "DD-r²SCAN": 0.05, "HISS": 0.0, "r²SCAN": 0.0}, "Marcus's_barrier_eV": {"HSE06": 0.01, "DD-r²SCAN": 0.04, "HISS": 0.0, "r²SCAN": 0.0}, "emitted_light_eV": {"HSE06": 0.08, "DD-r²SCAN": 0.16}, "absorbed_light_that_frees_the_carrier_eV": {"HSE06": 0.43, "DD-r²SCAN": 0.5, "HISS": 0.39, "r²SCAN": 0.32}, "direct_multiphonon_cross_section_at_300_K_cm²": {"HSE06": 1.7e-18, "DD-r²SCAN": 6.4e-19, "HISS": 1.6e-18, "r²SCAN": 1.7e-18}, "its_range_among_the_hybrids_in_decades": 0.4, "in_HSE06": {"coupling_eV_per_u½Å": 0.0057, "coupling_taken_at": "Pd_Ga(-3)", "Sommerfeld_factor_at_300_K": 0.0011, "coefficient_at_300_K_cm³_per_s": 3.2e-11, "cross_section_cm²": {"150 K": 1.9e-19, "450 K": 4.2e-18}, "its_activation_energy_near_300_K_eV": 0.07}}, "hole_capture": {"reaction": "Pd_Ga(-3) + h⁺ → Pd_Ga(-2)", "centre": "attractive", "energy_released_eV": {"HSE06": 2.01, "DD-r²SCAN": 2.03, "HISS": 2.35, "r²SCAN": 1.69}, "barrier_rests_on_an_extended_curve_in": "HSE06, DD-r²SCAN, HISS and r²SCAN", "barrier_on_the_curves_eV": {"HSE06": "over 2.5", "DD-r²SCAN": "over 2.5", "HISS": "over 2.5", "r²SCAN": "over 2.5"}, "Marcus's_barrier_eV": {"HSE06": "over 2.5", "DD-r²SCAN": "over 2.5", "HISS": "over 2.5", "r²SCAN": "over 2.5"}, "emitted_light_eV": {"HSE06": 1.83, "DD-r²SCAN": 1.85, "HISS": 2.16, "r²SCAN": 1.53}, "its_width_at_0_K_eV": {"HSE06": 0.14, "DD-r²SCAN": 0.14, "HISS": 0.16, "r²SCAN": 0.14}, "absorbed_light_that_frees_the_carrier_eV": {"HSE06": 2.17, "DD-r²SCAN": 2.19, "HISS": 2.53, "r²SCAN": 1.84}, "doubts_on_the_cross_section": "In HSE06 the capture releases over three times its relaxation energy, where one vibration gives far too little, and other routes usually take over. An attractive centre often captures much faster through its hydrogen-like states.", "direct_multiphonon_cross_section_at_300_K_cm²": {"HSE06": "under 1e-24", "DD-r²SCAN": "under 1e-24", "HISS": "under 1e-24", "r²SCAN": "under 1e-24"}, "in_HSE06": {"coupling_eV_per_u½Å": 0.013, "coupling_taken_at": "Pd_Ga(-2)", "Sommerfeld_factor_at_300_K": 20.0}}, "agreement_between_methods": {"the_level_lies": {"in the gap's upper half": "HSE06, DD-r²SCAN, HISS and r²SCAN"}, "the_lower_barrier_on_the_curves_is": {"the electron's": "HSE06, DD-r²SCAN, HISS and r²SCAN"}, "the_electron's_capture_is": {"inverted": "HSE06, DD-r²SCAN, HISS and r²SCAN"}, "the_hole's_capture_is": {"inverted": "HSE06, DD-r²SCAN, HISS and r²SCAN"}, "range_of_λ_among_the_hybrids_as_percent_of_its_mean": 10}, "atoms_in_HSE06": {"orbital_that_takes_the_carrier": "By Löwdin's projections at x = 0.5 and one k-point, which can make like atoms differ, it has 36% on Pd1 (mostly d) and 23% on P1 (mostly p), and 4% on the half of the atoms that is furthest from the defect.", "bonds_and_near_distances_that_change_most_Å_from_-2_to_-3": ["P4–Pd1 2.358 → 2.308", "Ga3–P1 2.339 → 2.299", "P1–Ga4 2.339 → 2.299", "Ga1–P2 2.330 → 2.299", "P3–Ga2 2.330 → 2.299", "P1–Ga5 2.328 → 2.298"], "columns": "atom | place at x = 0, in Å from the defect's middle | move to x = 1, in Å | moments at x = 0 and 1, in μB | Bader charges likewise", "nearest_atoms": ["Pd1 | 0.00 0.00 0.00 | -0.06 -0.04 0.04 | 0.42 0.00 | -0.15 -0.30", "P1 | -1.33 -1.35 1.35 | -0.07 -0.03 0.03 | 0.17 0.00 | -0.70 -0.78", "P2 | 1.27 -1.47 -1.30 | 0.01 0.09 0.01 | 0.05 0.00 | -0.81 -0.78", "P3 | 1.27 1.30 1.47 | 0.01 -0.01 -0.09 | 0.05 0.00 | -0.81 -0.78", "P4 | -1.45 1.31 -1.31 | 0.06 -0.03 0.03 | 0.02 0.00 | -0.83 -0.77", "Ga1 | 2.61 -0.11 -2.63 | 0.02 0.00 -0.01 | 0.02 0.00 | 0.95 0.94", "Ga2 | 2.61 2.63 0.11 | 0.02 0.01 0.00 | 0.02 0.00 | 0.95 0.94", "Ga3 | -2.72 -0.07 2.72 | -0.03 -0.05 0.02 | 0.02 0.00 | 0.95 0.94", "Ga4 | -2.72 -2.72 0.07 | -0.03 -0.02 0.05 | 0.02 0.00 | 0.95 0.94", "Ga5 | -0.07 -2.74 2.74 | -0.05 0.00 0.00 | 0.01 0.00 | 0.95 0.94"]}, "curves_in_HSE06": {"columns": "x | Q in u½Å | the cell's energy in eV above its own minimum, of Pd_Ga(-2) | of Pd_Ga(-3). Brackets mark a point that the curve leaves out, as one charge's electrons are changing their state there or before it, and a dash one that wasn't obtained.", "points": ["-4.14 | -9.05 | 2.580 | 3.331", "-3.00 | -6.55 | 1.389 | 2.090", "-1.95 | -4.26 | 0.596 | 1.176", "-0.94 | -2.06 | 0.140 | 0.526", "0.00 | 0.00 | 0.000 | 0.143", "0.25 | 0.55 | 0.010 | 0.081", "0.50 | 1.09 | 0.040 | 0.036", "0.75 | 1.64 | 0.089 | 0.009", "1.00 | 2.19 | 0.157 | 0.000", "1.98 | 4.34 | (0.346) | 0.142", "3.02 | 6.59 | – | 0.602", "4.07 | 8.90 | – | 1.397", "5.20 | 11.36 | – | 2.594"]}, "host_crystal": {"primitive_cell_Å": ["2.7260 -2.7260 0.0000", "-2.7260 0.0000 -2.7260", "2.7260 2.7260 0.0000"], "supercell_matrix": [[-3, -6, -3], [-3, 0, 3], [-3, 0, -3]], "nearest_image_Å": 16.4, "means_over_directions_in_r²SCAN": {"optical_permittivity": 9.38, "static_permittivity": 11.4, "mean_longitudinal_optical_phonon_meV": 49}, "masses_of_one_band_and_valley_in_HSE06": {"electron": {"density_of_states": 0.38, "harmonic_mean": 0.3}, "hole": {"density_of_states": 0.66, "harmonic_mean": 0.23}}}, "notes_on_the_results": {"notes_with_values_in_HSE06_unless_they_name_another_method": ["In this host bonds that should be equal can come out slightly unequal. "]}, "run_times": ["HSE06 relaxation and search for lower electronic states in our DFT code, 3 runs (216 atoms): 31 to 57 s each on one H100.", "HSE06 in our DFT code: both charges' relaxations, the points of both curves, and the searches for lower electronic states (216 atoms): 391 s on one H100.", "HSE06 relaxation of the perfect supercell, and band edges in the primitive cell, in our DFT code (216 atoms): 11 s on one H200.", "HSE06 electron–phonon couplings with the band edges in our DFT code (216 atoms): 344 s on one H100.", "DD-r²SCAN in our DFT code: both charges' relaxations, the points of both curves, and the searches for lower electronic states (216 atoms): 403 s on one H100.", "DD-r²SCAN relaxation of the perfect supercell, and band edges in the primitive cell, in our DFT code (216 atoms): 14 s on one H100.", "HISS in our DFT code: both charges' relaxations, the points of both curves, and the searches for lower electronic states (216 atoms): 402 s on one H100.", "HISS relaxation of the perfect supercell, and band edges in the primitive cell, in our DFT code (216 atoms): 25 s on one H200.", "r²SCAN in our DFT code: both charges' relaxations, the points of both curves, and the searches for lower electronic states (216 atoms): 2,436 s on 32 vCPUs (AMD EPYC 9755).", "r²SCAN relaxation of the perfect supercell, and band edges in the primitive cell, in our DFT code (216 atoms): 40 s on 32 vCPUs (AMD EPYC 9755)."]}